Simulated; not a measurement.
{"formula": "Hg2CrTa2Se6", "space_group": "C2/m", "property": "orbital make-up of the electronic states", "method": {"name": "r²SCAN+rVV10, with Löwdin's projections of the states", "program": "our DFT code", "known_error": "In our tests on 61 crystals, our DFT code and VASP agreed within 0.05 eV on a centre and 1 point on a share nine times in ten, but another choice of orbitals often changes a share by 10 to 60% of itself, and typically moves a centre by 0.1 eV, or by 0.3 for an early metal's d and 0.7 for a metal's p."}, "notes": ["Our DFT code projects the states on free atoms' orbitals, made orthogonal by Löwdin's method, and our own script averages over energy, so counts and shares are approximate.", "A shell's centre is the mean energy of the middle 80% of its filled states, over all its element's atoms, and its marks are the means around their 10% and 90% points. Its count includes its share of the bonds, so a formally empty shell has one too.", "Energies are from the Fermi level, and states are counted down to −17 eV. A shell may have gaps between its marks, so its centre is a mean and needn't be a level. Weight in a distant band can pull a mark far out, and the centre too.", "Densities of states are of both spins, and are converged to about 5%, except beside narrow peaks and in dips. Those at the Fermi level are averaged over about 0.1 eV, so beside a steep edge they take in its tail.", "The rest of the states lies in shells that aren't named, such as most elements' outer s, or in no orbital, as between the atoms. Most metals' empty p shells aren't projected on, so their neighbours' counts and shares take in part of that weight.", "These states are calculated without spin–orbit coupling, which would split Hg 5d, Se 4p and Ta 5d.", "The remaining notes are on the crystal's structure and ground state.", "Without a U, r²SCAN+rVV10 can turn an insulating sulfide or selenide with moments into a metal, as r²SCAN did GaV₄S₈ in our tests, though most such metals had no gap in HSE06 either.", "r²SCAN+rVV10 can give a metal moments that are too large, or that the real one lacks, and can choose the wrong order."], "caution": "The crystal's structure or ground state is in some doubt; see the notes after the results.", "structure": {"cell": {"a": 6.072, "b": 10.513, "c": 9.114, "beta": 104.7}, "sites": [["Hg", "4g", 0, 0.1789, 0], ["Cr", "2c", 0, 0, 0.5], ["Ta", "4h", 0, 0.3331, 0.5], ["Se", "4i", 0.2583, 0, 0.3218], ["Se", "8j", 0.2313, 0.163, 0.6788]], "relaxed_in": "r²SCAN+rVV10", "starting_structure": "a calculated one from the Alexandria database"}, "values": {"filled_shells": {"Hg 5d": {"electrons_per_atom": 10.0, "centre_eV": -5.85, "lower_mark_eV": -6.1, "upper_mark_eV": -5.4}, "Cr 3d": {"electrons_per_atom": 4.9, "centre_eV": -2.8, "lower_mark_eV": -5.6, "upper_mark_eV": -1.3}, "Ta 5d": {"electrons_per_atom": 3.7, "centre_eV": null, "lower_mark_eV": null, "upper_mark_eV": -1.0}, "Se 4p": {"electrons_per_atom": 4.4, "centre_eV": -3.72, "lower_mark_eV": -5.8, "upper_mark_eV": -1.6}}, "states_at_the_fermi_level_per_eV_per_atom": 0.22, "mean_states_per_eV_per_atom_in_ranges_from_the_fermi_level": {"−1.5 to 0 eV": 0.33, "−0.3 to 0 eV": 0.17, "0 to 0.3 eV": 0.41, "0 to 1.5 eV": 0.51}, "shares_at_the_fermi_level_percent": {"Ta 5d": 62, "Se 4p": 22, "Cr 3d": 8, "the rest": 8}, "states_at_the_fermi_level_per_eV_per_atom_of_its_element": {"Hg 5d": 0.001, "Cr 3d": 0.19, "Ta 5d": 0.76, "Se 4p": 0.089}}, "ground_state": {"method": "r²SCAN+rVV10", "program": "our DFT code", "energy_above_hull_meV_per_atom": 84, "magnetic_order": "ferromagnetic", "kind_of_order_is_decided_in_this_method": false}, "notes_on_the_results": {"notes": ["Part of Ta 5d lies far down, among the s bands, which pull its lower mark down to −9.8 eV, and can pull its centre too, which comes out at −3.90 eV, so neither is given as a value.", "Within 1.5 eV of the Fermi level the density of states, per eV and atom and averaged over about 0.1 eV, is highest (0.83) at +1.40 eV. Within 1.5 eV of the Fermi level it is lowest (0.15) at −0.25 eV.", "The remaining notes are on the crystal's structure and ground state.", "The crystal's strongest bonds, judged by their lengths, formed layers before its relaxation, and now form a three-dimensional network.", "The magnetic order is undecided, since the lowest states are too close to rank with confidence."]}, "run_times": {"this_property": ["Our DFT code, r²SCAN+rVV10 single point with density of states (11 atoms, 196 k-points, 1,352-point k-mesh for the density of states, spin-polarised): 92 s on 16 vCPUs (AMD EPYC)."]}}